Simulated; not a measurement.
{"material": "amorphous Ge₃₅Sb₃₅Se₃₀", "nominal_atomic_percent": {"Ge": 35.0, "Sb": 35.0, "Se": 30.0}, "how_its_cells_were_made": "A learned potential (a NEP) cooled 6 melts of about 100 atoms (starting temperature 1200 K) at 0.7 K/ps, under 0.3 GPa, and another, PET-MAD, annealed them. VASP, in r²SCAN+rVV10 without spin, then relaxed each glass's atoms and volume at 0 K. The melts were cooled under a load, which was chosen to bring six trial glasses near their measured densities. So fast a quench leaves more disorder than a real glass has, and the composition may really crystallise or unmix.", "cell": "Number 2 of 6. One cell's values scatter about the glass's.", "atoms_in_the_cell": {"Ge": 36, "Sb": 36, "Se": 31}, "structure": {"method": "A learned potential's quench, last relaxed in r²SCAN+rVV10 by our DFT code.", "cubic_cell_side_angstrom": 14.226, "positions_angstrom": {"Ge": [[11.28, 5.67, 7.39], [14.06, 12.05, 10.26], [8.84, 14.02, 8.85], [5.42, 0.9, 12.52], [13.13, 4.87, 1.59], [0.64, 10.56, 14.04], [8.2, 0.16, 4.88], [2.47, 3.27, 12.95], [4.93, 3.87, 14.21], [1.65, 6.15, 11.47], [0.05, 11.29, 3.62], [10.14, 9.71, 2.53], [2.64, 5.33, 6.29], [5.35, 7.35, 1.74], [11.22, 13.44, 8.82], [13.26, 8.79, 0.51], [13.46, 11.62, 5.93], [6.97, 4.61, 3.08], [0.04, 13.01, 0.1], [10.62, 3.67, 13.86], [8.47, 7.89, 9.25], [12.92, 12.89, 2.27], [10.6, 12.11, 2.77], [5.29, 7.83, 7.05], [4.31, 14.17, 4.92], [10.55, 2.08, 6.37], [13.36, 9.12, 2.93], [2.25, 0.05, 0.31], [1.68, 13.98, 7.63], [3.4, 2.92, 6.38], [2.01, 8.75, 5.37], [6.3, 13.18, 3.77], [13.82, 6.41, 14.0], [8.85, 10.21, 10.0], [10.09, 12.86, 5.1], [7.81, 8.0, 6.87]], "Sb": [[9.13, 6.06, 5.58], [8.31, 3.17, 11.16], [9.12, 0.37, 11.52], [6.36, 10.61, 4.5], [8.69, 2.15, 2.91], [5.99, 1.31, 0.82], [12.24, 14.02, 6.4], [13.57, 5.57, 4.15], [14.14, 8.59, 8.3], [7.91, 6.9, 13.07], [11.79, 9.65, 6.82], [0.32, 3.62, 9.1], [8.65, 10.62, 6.26], [0.03, 5.9, 7.31], [4.38, 13.19, 1.49], [11.9, 0.96, 10.78], [13.57, 2.19, 1.13], [5.06, 9.62, 10.26], [4.9, 10.97, 13.94], [9.97, 11.63, 13.19], [2.71, 7.99, 9.76], [3.67, 11.86, 11.45], [2.8, 9.51, 1.07], [0.94, 1.84, 6.06], [11.43, 10.89, 9.66], [11.3, 8.01, 4.19], [12.52, 8.06, 10.62], [2.7, 10.84, 3.66], [1.75, 0.09, 3.9], [2.13, 2.19, 1.93], [7.56, 9.96, 1.94], [8.43, 12.7, 1.25], [13.3, 5.35, 11.44], [7.3, 11.85, 8.53], [7.98, 1.71, 7.12], [4.34, 13.81, 7.64]], "Se": [[0.94, 7.55, 3.36], [0.87, 0.05, 9.84], [1.32, 11.65, 7.13], [12.76, 0.69, 3.47], [2.03, 6.36, 13.84], [10.51, 6.58, 9.62], [10.81, 5.36, 1.4], [4.63, 4.9, 2.28], [10.26, 1.55, 0.88], [11.5, 3.38, 8.25], [6.89, 4.74, 5.55], [5.39, 7.08, 13.46], [7.1, 6.48, 10.59], [4.42, 9.99, 7.68], [4.92, 2.25, 4.64], [12.85, 13.09, 12.29], [8.12, 4.15, 13.6], [7.77, 6.77, 2.22], [1.65, 4.39, 4.14], [4.42, 2.05, 8.34], [10.55, 3.44, 4.34], [2.97, 0.87, 12.29], [10.87, 9.2, 0.18], [4.02, 7.17, 5.07], [8.03, 10.17, 12.28], [2.66, 4.12, 10.57], [4.32, 6.25, 8.6], [5.78, 2.81, 11.11], [0.06, 2.87, 12.82], [6.07, 13.16, 11.41], [1.06, 10.23, 11.67]]}}, "density": {"method": "The volume that VASP's r²SCAN+rVV10 gave after the learned potential's quench.", "known_error": "It was about 4% under the measured density in 32 chalcogenide glasses and films.", "g_per_cm3": 5.45}, "thermal_conductivity": {"method": "Calculated by the harmonic theory of Allen and Feldman, in r²SCAN+rVV10 without spin, by our plane-wave PAW DFT code. That relaxed the cell's atoms again at its volume, to 0.003 eV/Å, and found its force constants by perturbation theory, at 300 eV and Γ. They were interpolated to 4×4×4 wavevectors. The long-ranged forces of the Born charges are left out in this cell, where the filled and empty levels at that k-point, which may be a defect's, lie within 0.5 eV, and the levels there are smeared by 0.05 eV. A mode's diffusivity sums its couplings to the others by the heat flux, and we gave that sum's delta function a Gaussian's standard deviation of 0.37 meV, which is four spacings of the lower half of the modes. The modes have Bose–Einstein statistics, and the structure is frozen at every temperature. Anharmonicity, the long free paths of sound waves, any electrons' heat and a film's interfaces are left out.", "known_error": "It usually reads low, and it failed its check on changes. For about 35 chalcogenide glasses and films at room temperature, it gave a median of about 0.75 of the measured value, and 0.6 to 1.15 for eight in ten. Most bulk selenides read about 0.7, as did Ge₂Sb₂Te₅, the best-measured film, while one laboratory's films and two Te-rich glasses mostly read high. It followed the changes among bulk Ge–Ga–Se glasses, but among like tellurides it did worse than assuming none. Other temperatures are unchecked, and many such glasses soften or crystallise below 600 K.", "at_300_k_w_per_m_k": 0.193, "along_x_y_and_z_at_300_k_w_per_m_k": [0.195, 0.197, 0.186], "by_temperature_w_per_m_k": {"100 K": 0.177, "150 K": 0.186, "200 K": 0.19, "250 K": 0.192, "300 K": 0.193, "400 K": 0.194, "500 K": 0.194, "600 K": 0.195}}, "run_times": ["r²SCAN+rVV10 relaxation, perturbation theory and Allen–Feldman sums in our DFT code (103 atoms): 1,430 s on 16 vCPUs (AMD EPYC)."]}